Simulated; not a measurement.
{"formula": "Ca3Pt2As3", "space_group": "Cmcm", "property": "relaxed structure and formation energy", "method": {"name": "r²SCAN", "program": "our DFT code", "known_error": "On compounds other than oxides and halides in our tests, it missed measured formation enthalpies by 0.06 eV per atom and volumes by 1.6% on average. Its competing phases and elements may have used any of our builds. Put on one zero, their energies agreed within 0.13 meV per atom in nine of ten, but about one magnetic run in fifty ended in another state."}, "notes": ["A learned potential took the relaxation's first steps, and DFT finished it. No distortion of lower symmetry was looked for, except any that an order of spins or orbitals brings, so the crystal may be unstable against one.", "The values with spin–orbit coupling rest on a further run, with no atom moved. All the others leave it out. In our tests on six compounds, our DFT code and VASP differed by 0.01 eV per atom on average in the coupling's effect on the formation energy.", "The hull is built from a list of measured and predicted phases of these elements, in the same method. Most of those were relaxed by a learned potential and then loosely by DFT, which in a few left the potential's cell as it was.", "In our tests the cohesive energies of 22 transition metals missed by 0.4 eV per atom on average, and a compound carries its elements' errors in proportion.", "The states at the Fermi level are averaged over about 0.1 eV.", "A label such as Ca1 counts that element's sites, in the structure's order.", "The formation energy is relative to fcc Ca, fcc Pt and black As (not its usual form).", "Our list of phases has no other structure of this formula, so none was compared."], "values": {"formation_energy_eV_per_atom": -1.152, "energy_above_hull_meV_per_atom": 35, "cohesive_energy_eV_per_atom": 4.43, "band_gap_eV": 0.0, "states_at_fermi_level_per_eV_per_atom": 0.24, "unenhanced_sommerfeld_coefficient_mJ_per_K2_per_mol_of_atoms": 0.56, "density_g_per_cm3": 6.97, "volume_Å3_per_atom": 21.89, "magnetic_order": "none", "formation_energy_with_spin_orbit_eV_per_atom": -1.134, "band_gap_with_spin_orbit_eV": 0.0, "states_at_fermi_level_with_spin_orbit_per_eV_per_atom": 0.24, "dimensions_of_bonding": 3, "is_polar": false, "nearest_neighbours_Å": {"Pt–As": 2.46, "Ca–Pt": 3.02, "Ca–As": 3.04}, "neighbours": {"Ca1": "4 Pt at 3.02 Å and 5 As (2 at 3.04, 2 at 3.12 and 1 at 3.13 Å)", "Ca2": "7 As at 3.04 to 3.34 Å and 4 Pt (1 at 3.07, 2 at 3.19 and 1 at 3.26 Å)", "Pt": "3 As (2 at 2.46 and 1 at 2.54 Å) and 6 Ca at 3.02 to 3.26 Å [PtAs₃ trigonal plane]", "As1": "2 Pt at 2.54 Å (104° apart) and 7 Ca (2 at 3.12, 1 at 3.13 and 4 at 3.24 Å)", "As2": "2 Pt at 2.46 Å, 1 As at 2.49 Å and 6 Ca (2 at 3.04, 2 at 3.13 and 2 at 3.34 Å)"}, "shortest_distances_of_other_pairs_Å": {"Ca–Ca": 3.82}, "lowest_mixture_of_other_formulas": [{"formula": "CaPtAs", "space_group": "I4_1md", "share_of_atoms": 0.75, "formation_energy_eV_per_atom": -1.153, "structure_is_from": "Alexandria"}, {"formula": "CaAs", "space_group": "P-62m", "share_of_atoms": 0.25, "formation_energy_eV_per_atom": -1.288, "structure_is_from": "the Materials Project"}], "energy_above_that_mixture_meV_per_atom": 35}, "structure": {"cell": {"a": 4.291, "b": 10.787, "c": 15.134}, "sites": [["Ca", "4c", 0, 0.0832, 0.25], ["Ca", "8f", 0, 0.3656, 0.098], ["Pt", "8f", 0, 0.3512, 0.6175], ["As", "4c", 0, 0.7929, 0.25], ["As", "8f", 0, 0.0925, 0.0492]], "relaxed_in": "r²SCAN", "before_relaxation": {"source": "a calculated one from the Alexandria database", "space_group": "Cmcm", "cell": {"a": 4.313, "b": 10.877, "c": 15.258}, "sites": [["Ca", "4c", 0, 0.0821, 0.25], ["Ca", "8f", 0, 0.3663, 0.0974], ["Pt", "8f", 0, 0.3504, 0.6185], ["As", "4c", 0, 0.793, 0.25], ["As", "8f", 0, 0.0947, 0.0479]]}}, "notes_on_the_results": {"notes": ["Through its 5 As, Ca1 shares faces with 2 Ca, edges with 4 Ca and 4 Pt, and corners with 14 Ca (Ca–As–Ca 87 to 137°) and 2 Pt. Through its 7 As, Ca2 shares faces with 4 Ca, edges with 7 Ca and 4 Pt, and corners with 10 Ca and 6 Pt. Through its 3 As, Pt shares edges with 6 Ca, and corners with 7 Ca and 3 Pt (Pt–As–Pt 104 to 122°).", "The relaxed crystal is itself among the listed phases, one from Alexandria.", "No moments survive from a start with parallel spins.", "Its electrons could fill whole bands, but these overlap the next by at least 1.94 eV."]}, "run_times": {"relaxation_and_ground_state": ["The learned potential PET-MAD, first guess at the structure, which DFT may not use (16 atoms): 15 s on 4 vCPUs (AMD EPYC).", "Our DFT code, r²SCAN single point, 2 runs (16 atoms): 17 s (120 k-points, light settings) and 26 s (40 k-points, spin-polarised) on 4 vCPUs (AMD EPYC).", "Our DFT code, r²SCAN single point, 2 runs (16 atoms): 13 s (120 k-points, spin-polarised, light settings) and 27 s (288 k-points) on 16 vCPUs.", "Our DFT code, r²SCAN relaxation (16 atoms, 120 k-points, 7 steps): 25 s on 16 vCPUs (AMD EPYC).", "Our DFT code, r²SCAN single point with band energies (16 atoms, 180 k-points, bands at 150 k-points): 29 s on 16 vCPUs (AMD EPYC).", "Our DFT code, r²SCAN single point with density of states (16 atoms, 54 k-points, 432-point k-mesh for the density of states): 16 s on 16 vCPUs (AMD EPYC).", "Our DFT code, r²SCAN+SOC single point with density of states (16 atoms, 54 k-points, 432-point k-mesh for the density of states): 51 s on 16 vCPUs (AMD EPYC).", "Together these used 47 vCPU-minutes."]}}